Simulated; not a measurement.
{"formula": "Co(SCN)2", "space_group": "C2/m", "property": "one free layer's structure and bands, and the energy to peel it off the crystal", "method": {"name": "r²SCAN+rVV10, with HSE06 for the gap that is marked so", "program": "dft", "known_error": "Layers with moments or a Hubbard U are all but untested against measurement, and in our tests of r²SCAN+rVV10 on others its exfoliation energies lay within the wide scatter of measurements for three crystals and 35% under the one measurement for a fourth, the gaps of 11 monolayers were on average a fifth narrower than tunnelling spectra give on a substrate (which itself narrows them), and the ionisation energies of three dichalcogenides were within 0.15 eV of the usual values on a substrate, so that with the narrow gaps their affinities came out 0.4 to 0.6 eV too large, while wide-gap BN's ionisation energy was 1.5 eV too small. Those tests were all without HSE06."}, "notes": ["The gap is called direct or indirect in the zone of the layer's magnetic cell.", "Here k is in the reciprocal vectors of the layer's cell.", "The layer's values leave out spin–orbit coupling.", "The free layer keeps the order of spins that it has within the crystal, and no other was tried.", "The shortest contact between the crystal's layers is C–S.", "The layer was relaxed with about 14 Å of vacuum between its images, keeping its symmetry, and wasn't tested for distortions or unstable vibrations.", "The space group and the ground state are the bulk crystal's, as are the sizes of the errors in the later notes, though their warnings about the method hold for the layer too.", "The remaining notes are on the crystal's structure and ground state.", "A real form can lie above another if it is made at high pressure or temperature. DFT can also misrank two forms, as r²SCAN puts rutile above anatase, and hcp Co above bcc.", "Without a U, the gap in r²SCAN+rVV10 of a compound with moments on an open d shell can be several times too narrow.", "r²SCAN+rVV10 can choose the wrong magnetic order, or give one to a crystal that really has none."], "caution": "Some of these results are doubtful; see the notes after them.", "values": {"exfoliation_energy_meV_per_Å2": null, "layer_band_gap_eV": null, "layer_spacing_in_the_crystal_Å": 5.81, "shortest_contact_between_layers_Å": 3.55}, "structure": {"free_layer": {"layer_group_in_its_standard_setting": "c2/m11", "cell": {"a": 5.559, "b": 13.679, "gamma": 93.73}, "columns": ["element", "x", "y", "height_Å", "moment_within_its_sphere_μB"], "atoms": [["Co", 0.0, 0.0, 0.0, 2.39], ["Co", 0.25, 0.25, 0.0, -2.39], ["Co", 0.5, 0.5, 0.0, -2.39], ["Co", 0.75, 0.75, 0.0, 2.39], ["C", 0.225, 0.6821, -1.254, 0.0], ["C", 0.475, 0.9321, -1.254, 0.0], ["C", 0.725, 0.1821, -1.254, 0.0], ["C", 0.975, 0.4321, -1.254, 0.0], ["C", 0.025, 0.5679, 1.254, 0.0], ["C", 0.275, 0.8179, 1.254, 0.0], ["C", 0.525, 0.0679, 1.254, 0.0], ["C", 0.775, 0.3179, 1.254, 0.0], ["N", 0.0359, 0.7093, -1.002, 0.02], ["N", 0.2859, 0.9593, -1.002, 0.04], ["N", 0.5359, 0.2093, -1.002, -0.02], ["N", 0.7859, 0.4593, -1.002, -0.04], ["N", 0.2141, 0.5407, 1.002, -0.02], ["N", 0.4641, 0.7907, 1.002, 0.04], ["N", 0.7141, 0.0407, 1.002, 0.02], ["N", 0.9641, 0.2907, 1.002, -0.04], ["S", 0.244, 0.3937, -1.573, -0.05], ["S", 0.494, 0.6437, -1.573, 0.0], ["S", 0.744, 0.8937, -1.573, 0.05], ["S", 0.994, 0.1437, -1.573, 0.0], ["S", 0.006, 0.8563, 1.573, 0.05], ["S", 0.256, 0.1063, 1.573, 0.0], ["S", 0.506, 0.3563, 1.573, -0.05], ["S", 0.756, 0.6063, 1.573, 0.0]], "relaxed_in": "r²SCAN+rVV10"}, "bulk_crystal": {"cell": {"a": 10.524, "b": 3.685, "c": 6.032, "beta": 105.55}, "sites": [["Co", "2a", 0, 0, 0], ["C", "4i", 0.2373, 0, 0.7856], ["N", "4i", 0.1363, 0, 0.8309], ["S", "4i", 0.3823, 0, 0.7325]], "relaxed_in": "r²SCAN+rVV10", "starting_structure": "a measured one from the Crystallography Open Database"}}, "ground_state": {"method": "r²SCAN+rVV10", "program": "dft", "energy_above_hull_meV_per_atom": 366, "magnetic_order": "antiferromagnetic"}, "notes_on_the_results": {"notes": ["The state of the free layer is in doubt, since its cell was still changing at our limit on its steps. So the relaxed layer's figures are unreliable, and none is given as a value. Its structure is given as its runs left it.", "The layer's gap comes out indirect, with its valence top at Γ and its conduction bottom at k = (0, 0.5), but by under 0.1 eV, too little for the method to settle.", "In HSE06, by the DFT code, at the same positions and without spin–orbit coupling, the layer's gap is 2.98 eV. That is from a start with the d or f orbitals filled another way. From the usual start a spin shrank or turned over, and the run ended 69 meV per atom higher, with no atom moved. The crystal's gap in HSE06 is 2.96 eV.", "The cell given is the layer's magnetic one, with 4 times the area of its chemical cell.", "The remaining notes are on the crystal's structure and ground state.", "Started from a learned potential's guess instead, DFT relaxes the crystal into another form, with space group P-1 and 15.14 Å³ per atom, which is 9 meV per atom lower.", "Another structure of this formula, in space group C2/m too, with much the same sites but 7% smaller in volume, lies 6 meV per atom below the crystal."]}, "run_times": {"this_property": ["r²SCAN+rVV10 single point, 9 runs (28 atoms, spin-polarised): from 78 s (126 k-points) to 10 min (18 k-points, cell with vacuum) on 16 vCPUs, summing to 25 min.", "r²SCAN+rVV10 relaxation in a fixed cell, 11 runs (28 atoms, 18 k-points, spin-polarised, cell with vacuum): from 3.2 min to 13 min (both of those: 4 steps) on 16 vCPUs, summing to 90 min.", "r²SCAN+rVV10 relaxation in a fixed cell (28 atoms, 18 k-points, spin-polarised, cell with vacuum, 7 steps): 12 min on 32 vCPUs (AMD EPYC).", "r²SCAN+rVV10 relaxation in a fixed cell, with its SCF unconverged (28 atoms, 18 k-points, spin-polarised, cell with vacuum): 3.2 min on 16 vCPUs (AMD EPYC).", "r²SCAN+rVV10 single point with band energies, 2 runs (28 atoms, 18 k-points, spin-polarised, cell with vacuum): 6.1 min (bands at 71 k-points) and 6.9 min (bands at 29 k-points) on 16 vCPUs (AMD EPYC).", "HSE06 single point with band energies, 2 runs (28 atoms, 4 k-points, bands at 2 k-points, spin-polarised, cell with vacuum): 11 to 20 min each on 32 vCPUs (AMD EPYC).", "HSE06 single point with band energies, 2 runs (28 atoms, 18 k-points, bands at 3 k-points, spin-polarised): 12 to 23 min each on 16 vCPUs.", "PBEsol+U single point, 4 runs (28 atoms, spin-polarised): from 16 s to 2.5 min (both of those: 3 k-points, cell with vacuum) on 4 vCPUs (AMD EPYC), summing to 3.7 min.", "PBEsol+U search for the lowest filling of the orbitals, 2 runs (28 atoms, spin-polarised, light settings): 42 s (3 k-points, cell with vacuum) and 53 s (9 k-points) on 4 vCPUs (AMD EPYC).", "Together these used 67 vCPU-hours."]}}